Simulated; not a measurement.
{"formula": "La6MgGa", "space_group": "I4/mmm", "property": "magnetic moments under pressure", "method": {"name": "r²SCAN, from cells of slightly less and more volume with the shape and atoms relaxed, at 0 K", "program": "dft", "known_error": "In our tests of r²SCAN on three strongly magnetic metals, the net moment's fall with pressure was within 12% of the measured one in two of them, but three times too small in YFe₂, and in 29 crystals whose d ln m/d ln V was 1 or more, another meta-GGA found no magnetic order in half, and typically differed by a factor of two in the rest."}, "notes": ["The remaining notes are on the crystal's structure and ground state.", "r²SCAN can give a metal moments that are too large, or that the real one lacks, and can choose the wrong order."], "values": {"log_moment_slope_with_log_volume": 1.65, "hydrostatic_bulk_modulus_GPa": 30.8}, "structure": {"cell": {"a": 5.506, "c": 17.849}, "sites": [["La", "4e", 0, 0, 0.2503], ["La", "8g", 0, 0.5, 0.105], ["Mg", "2a", 0, 0, 0], ["Ga", "2b", 0, 0, 0.5]], "relaxed_in": "r²SCAN", "starting_structure": "a calculated one from the Alexandria database"}, "ground_state": {"method": "r²SCAN", "program": "dft", "energy_above_hull_meV_per_atom": 33, "magnetic_order": "antiferromagnetic"}, "notes_on_the_results": {"notes": ["With 2% less and more volume (steps of 0.02 in ln V), and the shape and atoms relaxed, in the same magnetic order, the pressure changes by +0.63 and −0.60 GPa, which is a bulk modulus of 30.8 GPa. Each 1% of volume changes a by 0.36% and c by 0.27%.", "The integral of the spin density's size, which is 0.57 μB per atom, changes by −3.41% when squeezed and by +3.19% when stretched, so d ln m/d ln V is 1.65."]}, "run_times": {"this_property": ["r²SCAN relaxation in a fixed cell, 5 runs (16 atoms, 243 k-points, spin-polarised): from 35 s (2 steps) to 90 s (3 steps) on 16 vCPUs, summing to 5.5 min."]}}